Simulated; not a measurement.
{"material": "amorphous Al₀.₅B₀.₅O₁.₀₉N₀.₂₇ on GaN", "family": "amorphous insulators on GaN and silicon carbide", "design": {"channel": "GaN", "host": "B", "guest": "Al", "share": 0.5, "nitrogen": 0.2}, "what": "one cell of amorphous Al₀.₅B₀.₅O₁.₀₉N₀.₂₇", "formula": "Al28B28N16O60", "method": "Quenched from the melt with the learned potential PET-MAD, which also gave the vibrations, and relaxed with its cell in r²SCAN (our DFT code). The gap with vibrations is from one snapshot, so its difference from the gap at rest is noisy. A gap is at Γ. It passes over one filled level for every 20 anions, and up to as many empty ones that are spread over fewer than ten atoms. The optical permittivity is from r²SCAN in VASP.", "check_against_measurements": {"summary": "Barriers for holes were compared with 18 photoemission values from three groups, mostly of simple oxides on GaN. A change of insulator within one group's values was 0.63 eV off, against 1.03 eV for predicting no change, but among the metal oxides alone it was hardly better than predicting no change. Barriers for electrons failed the same check (1.6 eV off, no better than no change), and oxynitrides, the interface's own dipole and the other properties are unchecked.", "properties": {"barrier for holes": {"bar": "missed, with an error in a change of 0.63 eV, where 0.5 was allowed and predicting no change gives 1.03", "least_change_taken_as_resolved": "0.65 eV"}}, "failed": {"barrier for electrons": "an error in a change of 1.63 eV, against a bar of 0.50 and 1.60 for predicting no change"}}, "known_limit": "Against 12 measured cases on GaN and SiC, ten of this method's conduction edges were within about 0.8 eV, as often high as low. MgO's was about 3 eV too low, and that of an oxide of Al and Ti 1.5 eV too high. So a change in the barrier for electrons between insulators was no better than predicting none.", "caveats": ["By our own rule, a cell is partly crystallised if its cations' strongest Bragg peak is over half a perfect crystal's. Glassy ones have 0.15 to 0.4 of it, and some lie between.", "The hybrid's gaps of these glasses can miss those of real films by about 2 eV either way. Silica's is 9.9 eV against a measured 8.9 (Afanas'ev and Stesmans, 2000), and MgO's barriers on GaN are 2.3 eV for holes and 0.1 for electrons, against a measured 1.2 and 2.8 (Supardan and colleagues, 2019)."], "quench_ps": 14.4, "partly_crystallised": false, "density_g_cm3": 2.465, "optical_permittivity_zz": 2.726, "gap_ev": {"r2scan": 4.259, "hse06": 5.334, "dielectric_dependent_pbe0": 7.242, "dielectric_dependent_pbe0_with_vibrations": 6.815}, "cations": {"Al": {"anions_around": 4.464, "median_bond_angstrom": 1.838}, "B": {"anions_around": 3.0, "median_bond_angstrom": 1.386}}, "largest_force_left_ev_angstrom": 0.034, "structure_from_learned_potential": {"lattice_angstrom": [[11.488, 0.0, 0.0], [0.0, 11.488, 0.0], [0.0, 0.0, 11.488]], "sites_fractional": [["Al", 0.7745, 0.1004, 0.6463], ["Al", 0.8859, 0.632, 0.2912], ["B", 0.6989, 0.6584, 0.4849], ["O", 0.8956, 0.5166, 0.9683], ["O", 0.9474, 0.4934, 0.3508], ["Al", 0.7761, 0.1129, 0.1047], ["B", 0.4978, 0.2108, 0.5477], ["Al", 0.1391, 0.9528, 0.012], ["B", 0.9538, 0.279, 0.0601], ["O", 0.1313, 0.8474, 0.4507], ["O", 0.8671, 0.828, 0.7807], ["Al", 0.2439, 0.738, 0.483], ["O", 0.7526, 0.7302, 0.9743], ["O", 0.0821, 0.5407, 0.7268], ["O", 0.425, 0.8322, 0.7224], ["N", 0.8001, 0.9484, 0.5676], ["N", 0.7963, 0.1657, 0.2534], ["O", 0.2063, 0.0703, 0.6213], ["B", 0.4157, 0.8717, 0.6107], ["O", 0.9464, 0.013, 0.4263], ["Al", 0.9079, 0.1547, 0.4638], ["O", 0.8064, 0.8826, 0.3561], ["B", 0.6927, 0.896, 0.3203], ["O", 0.6935, 0.5595, 0.5552], ["O", 0.1419, 0.4257, 0.1508], ["Al", 0.0841, 0.5455, 0.4325], ["O", 0.9348, 0.313, 0.1714], ["O", 0.9207, 0.2867, 0.3743], ["O", 0.2771, 0.336, 0.0242], ["B", 0.2081, 0.4133, 0.2506], ["N", 0.1406, 0.2888, 0.6598], ["B", 0.4867, 0.684, 0.0138], ["O", 0.0353, 0.1729, 0.8339], ["Al", 0.8423, 0.6296, 0.0559], ["O", 0.9427, 0.1561, 0.6144], ["O", 0.6368, 0.9976, 0.3584], ["B", 0.386, 0.1229, 0.8898], ["B", 0.4698, 0.5648, 0.1987], ["O", 0.4485, 0.9273, 0.2679], ["O", 0.4297, 0.4273, 0.8274], ["Al", 0.6588, 0.8748, 0.613], ["Al", 0.6723, 0.1807, 0.3695], ["O", 0.2241, 0.8685, 0.909], ["O", 0.4997, 0.3425, 0.1809], ["B", 0.3433, 0.0069, 0.2584], ["Al", 0.0926, 0.8462, 0.8208], ["O", 0.2752, 0.3119, 0.256], ["O", 0.3258, 0.1997, 0.8105], ["O", 0.9587, 0.7781, 0.5479], ["Al", 0.8744, 0.2252, 0.8341], ["B", 0.849, 0.9478, 0.4488], ["Al", 0.6801, 0.8681, 0.0387], ["O", 0.2487, 0.9533, 0.1943], ["Al", 0.8578, 0.9463, 0.8962], ["B", 0.5622, 0.3935, 0.2717], ["Al", 0.3871, 0.2545, 0.1409], ["O", 0.6516, 0.7657, 0.7352], ["Al", 0.4855, 0.0052, 0.4103], ["N", 0.618, 0.4157, 0.7067], ["N", 0.4552, 0.7322, 0.9127], ["B", 0.5083, 0.4653, 0.7495], ["O", 0.6791, 0.9301, 0.8926], ["O", 0.162, 0.2443, 0.4503], ["Al", 0.2485, 0.1787, 0.3377], ["N", 0.5496, 0.5208, 0.2837], ["O", 0.0441, 0.9526, 0.7115], ["Al", 0.2764, 0.2067, 0.6595], ["O", 0.6319, 0.3263, 0.3404], ["O", 0.8651, 0.2189, 0.9987], ["Al", 0.3722, 0.3183, 0.906], ["Al", 0.0658, 0.1085, 0.6908], ["O", 0.9288, 0.7236, 0.1521], ["B", 0.6531, 0.2982, 0.689], ["Al", 0.373, 0.864, 0.8746], ["O", 0.0184, 0.6888, 0.3756], ["N", 0.5113, 0.5759, 0.6885], ["O", 0.3646, 0.1236, 0.217], ["B", 0.1618, 0.3513, 0.0612], ["O", 0.6033, 0.1242, 0.8698], ["N", 0.8127, 0.9597, 0.0655], ["O", 0.779, 0.5784, 0.1819], ["O", 0.1666, 0.098, 0.977], ["B", 0.2923, 0.5821, 0.3089], ["O", 0.5032, 0.9227, 0.5508], ["N", 0.4431, 0.1939, 0.9835], ["O", 0.3503, 0.5596, 0.2057], ["N", 0.2032, 0.5013, 0.3403], ["O", 0.0587, 0.9509, 0.1528], ["O", 0.6466, 0.01, 0.7059], ["B", 0.5328, 0.8787, 0.1928], ["Al", 0.0331, 0.4045, 0.6898], ["O", 0.582, 0.224, 0.6299], ["N", 0.6368, 0.8164, 0.2386], ["B", 0.124, 0.635, 0.6751], ["B", 0.8795, 0.4974, 0.853], ["B", 0.8756, 0.2552, 0.2566], ["O", 0.8252, 0.5773, 0.7853], ["O", 0.1593, 0.6283, 0.5535], ["O", 0.7561, 0.6463, 0.3785], ["B", 0.6184, 0.5245, 0.6386], ["B", 0.5645, 0.1525, 0.9814], ["O", 0.6487, 0.7599, 0.5102], ["O", 0.3868, 0.2408, 0.5674], ["O", 0.8434, 0.0717, 0.8058], ["O", 0.5287, 0.1519, 0.4472], ["O", 0.3096, 0.8533, 0.5595], ["B", 0.0949, 0.1818, 0.9383], ["O", 0.1383, 0.7375, 0.7279], ["B", 0.6416, 0.0208, 0.8252], ["B", 0.0289, 0.7777, 0.4568], ["O", 0.9215, 0.3869, 0.8021], ["Al", 0.6502, 0.6402, 0.2455], ["Al", 0.2216, 0.9739, 0.5002], ["O", 0.6318, 0.1438, 0.0739], ["N", 0.3196, 0.034, 0.3932], ["B", 0.1181, 0.3082, 0.5362], ["O", 0.3976, 0.011, 0.8709], ["N", 0.0291, 0.4046, 0.5179], ["Al", 0.9202, 0.8834, 0.6489], ["O", 0.532, 0.8981, 0.0771], ["Al", 0.7709, 0.716, 0.8168], ["Al", 0.5132, 0.7085, 0.7657], ["B", 0.957, 0.3945, 0.414], ["N", 0.5254, 0.6362, 0.1102], ["N", 0.069, 0.2852, 0.0095], ["Al", 0.9406, 0.8688, 0.1], ["N", 0.0048, 0.8869, 0.9481], ["O", 0.7599, 0.1671, 0.4976], ["O", 0.7549, 0.2457, 0.7263], ["O", 0.3179, 0.681, 0.3708], ["O", 0.1258, 0.1043, 0.2758], ["B", 0.1426, 0.0063, 0.2189]]}, "structure_after_r2scan": {"lattice_angstrom": [[11.892, 0.371, 0.167], [0.371, 11.231, 0.059], [0.167, 0.059, 11.323]], "sites_fractional": [["Al", 0.7697, 0.0985, 0.6492], ["Al", 0.8914, 0.6359, 0.2886], ["B", 0.7044, 0.6579, 0.4862], ["O", 0.9028, 0.5189, 0.959], ["O", 0.9607, 0.4949, 0.3385], ["Al", 0.7697, 0.126, 0.1007], ["B", 0.4945, 0.2115, 0.5538], ["Al", 0.1287, 0.9561, 0.9968], ["B", 0.936, 0.2896, 0.0538], ["O", 0.1461, 0.8365, 0.4581], ["O", 0.865, 0.826, 0.7822], ["Al", 0.2569, 0.7184, 0.4934], ["O", 0.7563, 0.736, 0.9794], ["O", 0.0617, 0.5399, 0.7207], ["O", 0.424, 0.8526, 0.7323], ["N", 0.8012, 0.9433, 0.5673], ["N", 0.7878, 0.1763, 0.2524], ["O", 0.2105, 0.0575, 0.6302], ["B", 0.4197, 0.8722, 0.6132], ["O", 0.9412, 0.008, 0.4195], ["Al", 0.9029, 0.1544, 0.4614], ["O", 0.8106, 0.8784, 0.354], ["B", 0.7008, 0.8943, 0.3198], ["O", 0.6922, 0.5589, 0.5579], ["O", 0.1275, 0.4227, 0.1471], ["Al", 0.0912, 0.541, 0.4214], ["O", 0.9133, 0.3269, 0.1663], ["O", 0.9136, 0.2905, 0.372], ["O", 0.2293, 0.3745, 0.9717], ["B", 0.2047, 0.4069, 0.2332], ["N", 0.1377, 0.2802, 0.6547], ["B", 0.4883, 0.6973, 0.0253], ["O", 0.0231, 0.1702, 0.829], ["Al", 0.8509, 0.6317, 0.054], ["O", 0.9464, 0.1605, 0.6072], ["O", 0.6395, 0.9991, 0.3566], ["B", 0.3775, 0.1329, 0.9114], ["B", 0.4816, 0.5669, 0.2045], ["O", 0.4594, 0.9094, 0.2812], ["O", 0.4133, 0.4389, 0.8126], ["Al", 0.6613, 0.8785, 0.614], ["Al", 0.6719, 0.1788, 0.3776], ["O", 0.2185, 0.8714, 0.8957], ["O", 0.507, 0.3212, 0.2269], ["B", 0.3517, 0.9875, 0.2671], ["Al", 0.095, 0.8401, 0.813], ["O", 0.2743, 0.3, 0.2299], ["O", 0.325, 0.1996, 0.8186], ["O", 0.9735, 0.7748, 0.551], ["Al", 0.8676, 0.2277, 0.8259], ["B", 0.8497, 0.9436, 0.4466], ["Al", 0.691, 0.8762, 0.0503], ["O", 0.2651, 0.9286, 0.208], ["Al", 0.8577, 0.9475, 0.8965], ["B", 0.5703, 0.3907, 0.2987], ["Al", 0.4097, 0.2421, 0.1622], ["O", 0.6476, 0.7737, 0.7416], ["Al", 0.4886, 0.0063, 0.412], ["N", 0.6085, 0.4245, 0.7117], ["N", 0.4527, 0.7407, 0.9223], ["B", 0.4965, 0.4786, 0.7437], ["O", 0.686, 0.9417, 0.8997], ["O", 0.1685, 0.2394, 0.4396], ["Al", 0.2479, 0.1666, 0.3252], ["N", 0.5622, 0.5194, 0.2845], ["O", 0.0408, 0.9481, 0.704], ["Al", 0.2738, 0.1959, 0.6683], ["O", 0.6413, 0.3343, 0.3745], ["O", 0.8537, 0.2282, 0.9935], ["Al", 0.3524, 0.3368, 0.8991], ["Al", 0.0651, 0.1073, 0.6849], ["O", 0.9322, 0.7231, 0.1498], ["B", 0.6445, 0.3044, 0.6889], ["Al", 0.3646, 0.8738, 0.8829], ["O", 0.0281, 0.6912, 0.3713], ["N", 0.5053, 0.5941, 0.6835], ["O", 0.3724, 0.1031, 0.2132], ["B", 0.1364, 0.3638, 0.0409], ["O", 0.577, 0.1272, 0.8656], ["N", 0.8185, 0.967, 0.0682], ["O", 0.7894, 0.5777, 0.1806], ["O", 0.1543, 0.1036, 0.9723], ["B", 0.3038, 0.5633, 0.3066], ["O", 0.5037, 0.9256, 0.5547], ["N", 0.4333, 0.2188, 0.9938], ["O", 0.3691, 0.5435, 0.2044], ["N", 0.2096, 0.4922, 0.326], ["O", 0.0803, 0.9317, 0.1476], ["O", 0.6464, 0.014, 0.7067], ["B", 0.5455, 0.8751, 0.1986], ["Al", 0.0261, 0.4003, 0.6819], ["O", 0.5774, 0.2342, 0.6287], ["N", 0.6531, 0.815, 0.237], ["B", 0.1211, 0.6241, 0.6708], ["B", 0.8745, 0.4981, 0.8461], ["B", 0.862, 0.2652, 0.2548], ["O", 0.8103, 0.5778, 0.7838], ["O", 0.1643, 0.6103, 0.5507], ["O", 0.7653, 0.6402, 0.381], ["B", 0.6135, 0.5333, 0.6412], ["B", 0.5542, 0.1694, 0.9786], ["O", 0.656, 0.7659, 0.509], ["O", 0.3848, 0.2307, 0.581], ["O", 0.8406, 0.0723, 0.7994], ["O", 0.5277, 0.1537, 0.4496], ["O", 0.3255, 0.8359, 0.559], ["B", 0.0794, 0.1881, 0.9322], ["O", 0.1475, 0.7235, 0.7257], ["B", 0.6361, 0.0255, 0.8278], ["B", 0.0436, 0.7745, 0.4582], ["O", 0.9121, 0.3845, 0.7908], ["Al", 0.6603, 0.6367, 0.2459], ["Al", 0.2315, 0.9617, 0.5048], ["O", 0.6298, 0.163, 0.0621], ["N", 0.3248, 0.0279, 0.3979], ["B", 0.1205, 0.3009, 0.5286], ["O", 0.3849, 0.0167, 0.9204], ["N", 0.031, 0.4015, 0.509], ["Al", 0.921, 0.881, 0.6494], ["O", 0.5457, 0.9104, 0.0853], ["Al", 0.7664, 0.7231, 0.8202], ["Al", 0.5143, 0.7205, 0.7736], ["B", 0.9613, 0.3947, 0.406], ["N", 0.5301, 0.6519, 0.1233], ["N", 0.0467, 0.2928, 0.0024], ["Al", 0.9497, 0.8726, 0.1009], ["N", 0.0038, 0.8872, 0.9425], ["O", 0.7598, 0.1633, 0.5013], ["O", 0.7447, 0.2482, 0.7253], ["O", 0.3293, 0.6538, 0.3793], ["O", 0.1348, 0.09, 0.2685], ["B", 0.1595, 0.9856, 0.2171]]}, "run_times": ["r²SCAN and HSE06 on the channel's crystal in our DFT code (4 atoms): 11 s on 16 vCPUs (Intel Xeon).", "melt, quench and vibrations of the glass with PET-MAD, 6 runs (132 atoms): 3,272 to 4,086 s each on 4 vCPUs (AMD EPYC).", "r²SCAN relaxation of the glass in our DFT code, 6 runs (132 atoms): 160 to 416 s each on 16 vCPUs (AMD EPYC, Intel Xeon).", "levels of the glass in our DFT code, once with HSE06 and twice with dielectric-dependent PBE0, 6 runs (132 atoms): 178 to 920 s each on 16 vCPUs (AMD EPYC, Intel Xeon).", "melt and quench of the insulator on the channel with PET-MAD, 10 runs (318 atoms): 920 to 4,682 s each on 16 vCPUs (AMD EPYC, Intel Xeon).", "r²SCAN relaxation of the stack in our DFT code, 10 runs (408 atoms): 345 to 1,339 s each on 16 vCPUs (AMD EPYC, Intel Xeon)."]}